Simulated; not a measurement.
{"formula": "Cs3UF8", "space_group": "P6_3mc", "property": "refractive index and optical absorption", "method": {"name": "r²SCAN+U by independent particles, moved to HSE06's gap, without excitons, local fields, phonons or spin–orbit coupling", "program": "dft", "known_error": "We have no test on magnets, and in our tests on 54 other crystals with direct gaps over 1.2 eV, it missed the refractive index measured below the gap by 3% on average."}, "notes": ["In a magnet one shift for all transitions is crude, and those within an ion's own shell, which colour many such crystals, are missing. With uranium, spin–orbit coupling could lower the edge by anything from almost nothing to about 1.2 eV, and no value from this spectrum is corrected for that. If p, d or f levels of uranium form a band edge, spin–orbit coupling mixes them, which can brighten a weak or forbidden transition, though not one that parity forbids, and can shrink the spread between polarisations. r²SCAN+U misplaces the f levels of uranium, so the transitions from or to them are unreliable.", "Spin–orbit coupling, which is left out, splits a partly filled f shell, and may change the gap and this spectrum markedly.", "The onsets share the error of HSE06's gap. We have no test on such magnets, and in our tests on four magnetic dioxides of actinides HSE06 missed the measured gap by 0.3 eV on average.", "The remaining notes are on the crystal's structure and ground state.", "The ground state's moments on uranium are the spins alone, without the orbital moments that spin–orbit coupling brings. The real moments on uranium, and their order, may be quite different, or they may vanish.", "In our tests on UO₂, CeO₂ and CeF₃, the gap in r²SCAN+U was about 1 to 3 eV too narrow (against the measured gaps in Chen and Kaltsoyannis, J. Phys. Chem. C 126, 11426, 2022; Lukens et al., Chemical Science, 2023; and Itoh et al., Journal of Luminescence, 2009).", "With spin–orbit coupling a gap in r²SCAN+U is usually too narrow, so it needn't be nearer the real one than the gap without.", "r²SCAN+U can choose the wrong magnetic order, or give one to a crystal that really has none."], "caution": "The crystal's structure or ground state is in some doubt; see the notes after the results.", "structure": {"cell": {"a": 9.142, "c": 7.067}, "sites": [["Cs", "6c", 0.1557, 0.8443, 0], ["U", "2b", "1/3", "2/3", 0.503], ["F", "2a", 0, 0, 0.2409], ["F", "2b", "1/3", "2/3", 0.1889], ["F", "6c", 0.204, 0.796, 0.4143], ["F", "6c", 0.4389, 0.5611, 0.6879]], "relaxed_in": "r²SCAN+U (U = 1 eV on uranium)", "starting_structure": "a guess, made by putting other elements into another crystal's structure, and relaxing or resizing it with learned potentials"}, "values": {"refractive_index_at_long_wavelengths": 1.54, "electronic_permittivity": 2.37, "refractive_index_at_589_nm": 1.55, "refractive_index_at_589_nm_by_polarisation": {"across c": 1.55, "along c": 1.56}, "birefringence_at_long_wavelengths": 0.0, "birefringence_at_589_nm": 0.0, "abbe_number": 56, "onset_of_direct_absorption_at_1_per_μm_eV": 3.83, "onset_above_band_gap_eV": 0.02, "onset_of_direct_absorption_at_10_per_μm_eV": 6.21, "direct_absorption_at_589_nm_per_μm": 0, "efficiency_of_an_ideal_solar_cell_0.5_μm_thick_by_direct_absorption_percent": 0.1}, "ground_state": {"method": "r²SCAN+U", "program": "dft", "energy_above_hull_meV_per_atom": 0, "magnetic_order": "ferromagnetic", "kind_of_order_is_decided_in_this_method": false}, "notes_on_the_results": {"notes": ["Every transition is moved up by 1.57 eV, which makes the least direct gap 3.82 eV, as in HSE06. That is also its band gap, to within 0.02 eV.", "The transition across r²SCAN+U's least direct gap, at K, is forbidden or nearly so: its Kane energy 2|p|²/m is under 0.01 eV. No transition at that point up to 3.0 eV higher has a mean Kane energy of 1 eV.", "Some polarisation reaches 1 per μm at 3.82 eV, and each has done so by 4.30 eV. But they don't all reach it at once until 4.54 eV. By axis, it is first reached at 3.82 eV across c and 4.30 eV along c.", "Up to 11 eV, the mean ε₂, smoothed by 0.1 eV, has 6 peaks, of which the lowest in energy and the most prominent are 0.81 at 6.3 eV, 1.5 at 7.0 eV, 0.88 at 7.9 eV and 2.0 at 8.6 eV.", "The remaining notes are on the crystal's structure and ground state.", "The magnetic order is undecided, since the lowest states are too close to rank with confidence."]}, "run_times": {"this_property": ["HSE06 single point with band energies (24 atoms, 3×3×3 k-mesh, bands at 4 k-points, spin-polarised): 6.8 min on 16 vCPUs (Intel Xeon).", "HSE06 single point with band energies (24 atoms, 3×3×3 k-mesh, bands at 4 k-points, spin-polarised): 4.6 min on 32 vCPUs (Intel Xeon).", "PBEsol+U single point, 2 runs (24 atoms, 2×2×2 k-mesh, spin-polarised): 14 to 17 s each on 4 vCPUs (Intel Xeon).", "PBEsol+U search for the lowest filling of the orbitals (24 atoms, 2×2×2 k-mesh, spin-polarised, light settings): 80 s on 4 vCPUs (Intel Xeon).", "r²SCAN+U single point with independent-particle optics, 2 runs (24 atoms, 96 k-points, spin-polarised): 93 s (1 k-point for the optics, 64 empty bands) and 19 min (121 empty bands, k·p interpolation between the k-points) on 16 vCPUs (Intel Xeon).", "Together these used 9.8 vCPU-hours."]}}